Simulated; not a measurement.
{"formula": "AuPb2", "space_group": "I4/mcm", "property": "plasma frequency and Fermi velocity", "method": {"name": "r²SCAN", "program": "The DFT code and BoltzTraP2 26.3.1", "known_error": "In our tests on 28 metals, its plasma frequencies missed the measured ones by 13% in the median and were mostly too high, most of all in the magnets Fe and FeSn, at 1.7 and 2.6 times the measured."}, "notes": ["BoltzTraP2 interpolated the bands from 349 irreducible k-points. The sums over the Fermi surface are at 300 K, without spin–orbit coupling. The plasma frequency is Drude's, unscreened. All electrons are taken to have one mean free path λ, which isn't calculated. Correlations that make electrons heavier are left out."], "caution": "The crystal's structure or ground state is in some doubt; see the notes after the results.", "values": {"plasma_frequency_eV": 5.77, "rms_fermi_velocity_1e5_m_per_s": 9.91, "resistivity_times_mean_free_path_1e-16_ohm_m2": 15.1, "lowest_plasma_frequency_eV": 5.42, "highest_plasma_frequency_eV": 5.93, "resistivity_times_mean_free_path_along_best_axis_1e-16_ohm_m2": 14.3, "resistivity_times_mean_free_path_along_worst_axis_1e-16_ohm_m2": 16.9}, "structure": {"cell": {"a": 7.403, "c": 5.742}, "sites": [["Au", "4a", 0, 0, 0.25], ["Pb", "8h", 0.1602, 0.6602, 0]], "relaxed_in": "r²SCAN", "starting_structure": "a measured one from the Crystallography Open Database"}, "ground_state": {"method": "r²SCAN", "program": "dft", "energy_above_hull_meV_per_atom": 0, "magnetic_order": "none"}, "notes_on_the_results": {"notes": ["The plasma frequency is 5.93 eV in the ab plane and 5.42 along c, with a root mean square of 5.77. On their own k-mesh, these sums have 0.34 states per eV and atom at the Fermi level.", "The resistivity times λ is 14.3 × 10⁻¹⁶ Ω m² in the ab plane and 16.9 along c, with a harmonic mean of 15.1.", "The remaining notes are on the crystal's structure and ground state.", "Learned potentials relaxed some other structures of this formula and put them higher, and DFT didn't calculate them, so one may still be lower."]}, "run_times": {"this_property": ["r²SCAN single point with band energies, 2 runs (6 atoms, 7×7×7 k-mesh): 13 s (bands at 59 k-points) and 17 s (bands at 138 k-points) on 4 vCPUs (AMD EPYC).", "r²SCAN single point with band energies, 3 runs (6 atoms, 7×7×7 k-mesh): from 11 s (bands at 349 k-points) to 15 s (bands at 320 k-points) on 16 vCPUs (AMD EPYC), summing to 37 s.", "BoltzTraP2, band interpolation and Boltzmann transport, 3 runs (6 atoms, 5 bands): from 14 s (349 irreducible k-points) to 17 s (138 irreducible k-points) on 4 vCPUs (AMD EPYC), summing to 46 s.", "Together these used 15 vCPU-minutes."]}}